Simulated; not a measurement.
{"formula": "Cu3AgIn", "space_group": "C2/m", "property": "optical response and colour of a metal", "method": {"name": "r²SCAN", "program": "dft", "known_error": "In our tests on 21 metals, its reflectance near 633 nm missed the measured one by 4 percentage points in the median, but by 19 to 28 in copper, TiN and AuAl₂, and in an earlier test by 38 in VN."}, "notes": ["The spectrum is that of independent particles, without local fields or spin–orbit coupling. The free electrons' damping isn't calculated, but taken as 0.1 eV. The transitions between bands are smeared by 0.1 eV, and their lifetimes, which would smooth peaks and dips, are left out.", "A reflectance is a flat surface's at normal incidence, and the colour is that of its mirror reflection in daylight. They and ε are means over polarisations. The film is free-standing and has that mean ε, and the sunlight is AM1.5G. The sphere is far smaller than the wavelength, and a value for a range is a mean over photon energy.", "r²SCAN puts the filled d bands of Cu and Ag too high, so any transitions from them begin too low, in a true metal by some tenths of an eV.", "The lowest plasmon is taken as the first energy at which ε₁ rises through zero with an ε₂ under 2, or under 5 if that zero is sharp. The strongest peak of energy loss can lie far higher. Over 8 eV ε₁ often grazes zero, so the plasmon can be many eV wide, and another zero could have counted. Its energy hasn't been tested against measurement."], "structure": {"cell": {"a": 12.607, "b": 4.984, "c": 4.853, "beta": 103.68}, "sites": [["Cu", "2a", 0, 0, 0], ["Cu", "2c", 0, 0, 0.5], ["Cu", "8j", 0.1497, 0.2523, 0.3405], ["Ag", "4i", 0.439, 0, 0.2158], ["In", "4i", 0.1949, 0, 0.8618]], "relaxed_in": "r²SCAN", "starting_structure": "a calculated one from the Alexandria database"}, "values": {"unscreened_plasma_energy_of_free_electrons_eV": 5.92, "least_unscreened_plasma_energy_over_polarisations_eV": 5.48, "polarisation_of_plasmon_and_onset": "in the direction in which the crystal conducts best", "lowest_plasmon_eV": 10.35, "interband_onset_eV": null, "reflectance_percent": {"450 nm": 61, "550 nm": 70, "633 nm": 79, "650 nm": 79}, "permittivity_at_633_nm": {"ε1": -18, "ε2": 13}, "interband_ε2": {"0.5 eV": 121, "0.75 eV": 79, "1 eV": 45, "1.25 eV": 36, "1.5 eV": 23, "2 eV": 12, "3 eV": 9.7, "5 eV": 4.5}, "plasmonic_quality_−ε1/ε2_at_633_nm": 1.3, "colour_CIELAB": {"L*": 87, "a*": 5, "b*": 8, "C*": 9}, "sunlight_absorbed_by_an_opaque_piece_percent": 24, "daylight_through_a_10_nm_film_percent": 31, "width_of_hyperbolic_range_eV": 0.0, "absorption_of_a_small_sphere_in_water_um2_per_um3": {"400 to 700 nm": 19, "700 to 1350 nm": 2.5}, "mean_interband_ε2_from_800_to_2500_nm": 56}, "ground_state": {"method": "r²SCAN", "program": "dft", "energy_above_hull_meV_per_atom": 71, "magnetic_order": "none"}, "notes_on_the_results": {"notes": ["The free electrons' plasma energy is 5.92 eV (6.6 at 37° from a, 5.6 at 51° from c and 5.5 along b). The plasmon is given for light polarised in the direction in which the crystal conducts best. With the transitions between bands, the lowest plasmon lies at 10.35 eV, where that polarisation's ε₁ rises through zero and ε₂, with the free electrons' part, is 1.6.", "For light polarised in the direction in which the crystal conducts best, the ε₂ of the transitions between bands is already over 1 at 0.3 eV, the lowest energy that is looked at, so no onset is given. A clear window, in which it stays under 1 just above the plasmon, is looked for only where the plasmon lies under 5 eV.", "At 633 nm, depending on the polarisation, the reflectance runs from 74 to 83%, a contrast of 9 points.", "The absorption of a small sphere of it in water has no strong, clear peak between 0.5 and 5 eV, but rises to 113 μm² per μm³ by 5 eV. The sphere's plasmon needs ε₁ near −3.5 and a small ε₂.", "The remaining notes are on the crystal's structure and ground state.", "The crystal's relaxation began in space group P-1 with 10 atoms in the primitive cell, and ended within 0.03 Å of the higher symmetry of space group C2/m."]}, "run_times": {"this_property": ["r²SCAN single point with independent-particle optics (10 atoms, 420 k-points, 210-point k-mesh for the optics, 137 bands, k·p interpolation between the k-points): 71 s on 16 vCPUs (AMD EPYC)."]}}